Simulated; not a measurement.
{"formula": "La3Ni4Ga4", "space_group": "I-43m", "property": "magnetic moments under pressure", "method": {"name": "r²SCAN, from cells of slightly less and more volume with the shape and atoms relaxed, at 0 K", "program": "dft", "known_error": "In our tests of r²SCAN on three strongly magnetic metals, the net moment's fall with pressure was within 12% of the measured one in two of them, but three times too small in YFe₂, and in 29 crystals whose d ln m/d ln V was 1 or more, another meta-GGA found no magnetic order in half, and typically differed by a factor of two in the rest."}, "caution": "The crystal's structure or ground state is in some doubt; see the notes after the results.", "values": {"log_moment_slope_with_log_volume": 1.33, "hydrostatic_bulk_modulus_GPa": 95.8}, "structure": {"cell": {"a": 7.469}, "sites": [["La", "6b", 0, 0.5, 0.5], ["Ni", "8c", 0.1204, 0.1204, 0.1204], ["Ga", "8c", 0.3031, 0.3031, 0.3031]], "relaxed_in": "r²SCAN", "starting_structure": "a calculated one from the Alexandria database"}, "ground_state": {"method": "r²SCAN", "program": "dft", "energy_above_hull_meV_per_atom": 23, "magnetic_order": "ferromagnetic"}, "notes_on_the_results": {"notes": ["With 2% less and more volume (steps of 0.02 in ln V), and the shape and atoms relaxed, in the same magnetic order, the pressure changes by +2.00 and −1.83 GPa, which is a bulk modulus of 95.8 GPa.", "The integral of the spin density's size, which is 0.16 μB per atom, changes by −2.62% when squeezed and by +2.71% when stretched, so d ln m/d ln V is 1.33. The net moment changes by −0.015 and +0.015 μB per formula unit.", "The remaining notes are on the crystal's structure and ground state.", "DFT often gives a metal weak moments that the real one lacks, so this one's may not be real."]}, "run_times": {"this_property": ["r²SCAN relaxation in a fixed cell, 3 runs (11 atoms, 8×8×8 k-mesh, spin-polarised): from 18 s (1 step) to 29 s (3 steps) on 16 vCPUs (AMD EPYC), summing to 74 s."]}}